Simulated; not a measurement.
{"formula": "PrNbO4", "space_group": "C2/c", "property": "Seebeck coefficient against doping and temperature", "of": {"carriers": "holes"}, "method": {"name": "Boltzmann equation at a constant relaxation time, on HSE06's bands without spin–orbit coupling, as our own script fitted them to its levels and r²SCAN's", "program": "Our DFT code and BoltzTraP2 26.3.1", "known_error": "In our only tests with gaps over 1 eV in r²SCAN, on three oxides and TiCoSb, whose gaps reach 2.2 eV, it fell short of all 14 measured coefficients, typically by a third. Those tests were with spin–orbit coupling."}, "notes": ["BoltzTraP2 interpolated the bands from 261 k-points that symmetry leaves distinct, and misses further points near the edges by about 1 meV.", "Each mass is that of one parabolic band with as many holes and the same conductivity or Seebeck coefficient.", "The values without an axis are for grains of all orientations side by side. In so low a symmetry the axes are the conductivity's principal ones, which are found anew at each doping and temperature.", "While one sign of carrier conducts, the coefficient depends on how the relaxation time changes with energy, and not on its length. The second set of values has scattering in proportion to the density of states, which in doped crystals missed measurements by more, nearly always falling short, and sometimes had the wrong sign.", "Doping only moves the Fermi level in the static crystal's bands, which is crude at 10²¹ per cm³. Phonon drag and polarons are left out, and whether the crystal can be so doped or so heated isn't calculated.", "The remaining notes are on the crystal's structure and ground state.", "Pr is calculated as trivalent, with its 4f electrons held in the core, so their moment and levels are left out. Its PAW file is pslibrary's, regenerated with an added f projector that was set by agreement with VASP.", "Pr's filled 4f level can really lie above the anions' bands, and narrow the gap greatly.", "The gap in r²SCAN is usually too narrow, unless a real 4f level lies inside it."], "caution": "Some of these results are doubtful; see the notes after them.", "structure": {"cell": {"a": 7.382, "b": 11.471, "c": 5.237, "beta": 132.08}, "sites": [["Pr", "4e", 0, 0.1281, 0.25], ["Nb", "4e", 0, 0.6097, 0.25], ["O", "8f", 0.1516, 0.2932, 0.6595], ["O", "8f", 0.2419, 0.4658, 0.1787]], "relaxed_in": "r²SCAN", "starting_structure": "a calculated one from the Materials Project"}, "values": {"net_doping_per_cm3": [1e+18, 1e+19, 1e+20, 1e+21], "seebeck_coefficient_microvolt_per_K": {"300 K": [665, 468, 275, 107], "600 K": [762, 563, 366, 180], "900 K": [818, 619, 422, 230]}, "seebeck_coefficient_with_scattering_by_density_of_states_microvolt_per_K": {"300 K": [582, 385, 198, 58], "600 K": [690, 491, 295, 114], "900 K": [750, 552, 354, 164]}, "seebeck_coefficient_by_axis_microvolt_per_K": {"best conducting": {"300 K": [660, 462, 268, 95], "600 K": [750, 552, 354, 168], "900 K": [809, 610, 413, 222]}, "second": {"300 K": [655, 457, 265, 102], "600 K": [755, 557, 360, 176], "900 K": [812, 613, 416, 223]}, "third": {"300 K": [757, 560, 365, 162], "600 K": [820, 622, 423, 223], "900 K": [855, 656, 458, 260]}}, "conductivity_over_relaxation_time_1e18_per_ohm_m_s": {"300 K": [0.013, 0.13, 1.3, 11], "600 K": [0.0092, 0.092, 0.91, 8.0], "900 K": [0.0067, 0.067, 0.67, 6.1]}, "conductivity_over_relaxation_time_by_axis_1e18_per_ohm_m_s": {"best conducting": {"300 K": [0.021, 0.21, 2.0, 16], "600 K": [0.014, 0.14, 1.3, 11], "900 K": [0.0095, 0.094, 0.93, 8.4]}, "second": {"300 K": [0.015, 0.15, 1.5, 12], "600 K": [0.01, 0.1, 1.0, 8.7], "900 K": [0.0073, 0.073, 0.72, 6.5]}, "third": {"300 K": [0.0028, 0.029, 0.3, 4.4], "600 K": [0.0038, 0.038, 0.38, 4.0], "900 K": [0.0035, 0.035, 0.35, 3.4]}}, "fermi_level_below_the_valence_band_top_eV": {"300 K": [-0.13, -0.07, -0.01, 0.08], "600 K": [-0.33, -0.22, -0.09, 0.04], "900 K": [-0.57, -0.39, -0.21, -0.02]}, "conductivity_mass_in_electron_masses": {"300 K": [2.2, 2.2, 2.2, 2.7], "600 K": [3.0, 3.1, 3.1, 3.5], "900 K": [4.2, 4.2, 4.2, 4.6]}, "seebeck_mass_in_electron_masses": {"300 K": [3.8, 3.8, 3.9, 3.9], "600 K": [4.0, 4.0, 4.0, 4.0], "900 K": [4.1, 4.1, 4.1, 4.1]}, "highest_power_factor_over_relaxation_time_1e10_W_per_m_K2_s": {"300 K": 14, "600 K": 26, "900 K": 32}, "doping_at_that_power_factor_per_cm3": {"300 K": 5e+20, "600 K": 1e+21, "900 K": 1e+21}, "seebeck_coefficient_at_that_power_factor_microvolt_per_K": {"300 K": 155, "600 K": 180, "900 K": 230}, "gap_of_these_bands_eV": 5.35}, "ground_state": {"method": "r²SCAN", "program": "our DFT code", "energy_above_hull_meV_per_atom": 0, "magnetic_order_without_4f_moments": "none"}, "notes_on_the_results": {"notes": ["The bands are r²SCAN's, corrected by a fit to HSE06's own levels at 62 k-points. Near the edges the fit misses a point that is left out of it by about 3 meV, on average.", "The bands have a gap of 5.35 eV, against a gap of 4.29 eV in r²SCAN. The 4f electrons of Pr are held in the core. That leaves out their moments, which would scatter the carriers, and their levels, which may lie in the gap and trap them.", "Within 0.3 eV of their top, the valence bands have maxima at Γ (one valley), at a point near k = (0.23, 0.99, −0.3) (2 valleys, 0.05 eV lower), at a point near k = (0, 0.64, 0) (2 valleys, 0.17 eV lower) and at a point near k = (0.14, 1, 0.08) (2 valleys, 0.27 eV lower). Here k is in the reciprocal axes of the conventional cell. Valleys with a barrier of under 15 meV between them count as one.", "These bands leave out spin–orbit coupling, which our DFT code can't give with the PAW files that we made to hold 4f in the core. It would change the coefficient wherever it splits or moves a band's edge. In VASP's r²SCAN, the bands have a gap of 4.27 eV with it, and a gap of 4.28 eV without.", "The highest power factor is sought among the dopings of 10¹⁷ to 10²¹ per cm³ that give the coefficient the carriers' own sign, and leave the Fermi level within 0.5 eV of the gap. At 600 and 900 K it is still rising at one of those limits."]}, "run_times": {"this_property": ["Our DFT code, r²SCAN single point with band energies, 3 runs (12 atoms, 60 k-points): from 10 s (bands at 14 k-points) to 18 s (bands at 75 k-points) on 4 vCPUs (Intel Xeon), summing to 40 s.", "Our DFT code, r²SCAN single point with band energies (12 atoms, 60 k-points, bands at 219 k-points): 18 s on 16 vCPUs (Intel Xeon).", "Gaussian-process model of a hybrid's correction to the bands, 3 runs: 2 to 3 s each on 4 vCPUs (AMD EPYC), summing to 8 s.", "Our DFT code, HSE06 single point with band energies, 2 runs (12 atoms, 32 k-points, light settings): 2.9 min (bands at 20 k-points) and 4.4 min (bands at 28 k-points) on 16 vCPUs (Intel Xeon).", "BoltzTraP2, band interpolation and Boltzmann transport (12 atoms, 12 bands, 261 irreducible k-points): 11 s on 4 vCPUs (AMD EPYC).", "BoltzTraP2, band interpolation and search for valleys (12 atoms, 12 bands, 261 irreducible k-points): 4 s on 4 vCPUs (AMD EPYC).", "Together these used 2.1 vCPU-hours."]}}